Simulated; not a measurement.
{"formula": "AlN", "space_group": "F-43m", "property": "the optical frequencies, with the atoms that move in each", "method": {"name": "lattice dynamics at Γ, starting from the crystal as relaxed in r²SCAN+D4", "program": "our DFT code", "run_in": "r²SCAN+D4", "as_run": ["Our DFT code calculated the vibrations at Γ from displacements in r²SCAN+D4, for the relaxed crystal."], "in_general": "The harmonic frequencies at the zone centre of the primitive cell are calculated in the ground state's own method and magnetic order, for a metal or an insulator. They leave out the longitudinal shift, anharmonicity and the rest of the zone, so they can't show that a crystal is stable. Against 15 or more crystals' measurements, r²SCAN's and HSE06's highest frequency was typically 2 or 3% off, more if soft. Our DFT code gives the force constants, or VASP the forces on displaced atoms, from which our own scripts take them. The scripts impose the crystal's symmetry and the acoustic sum rule, and find the modes."}, "notes": ["Our DFT code calculated the vibrations at Γ from displacements in r²SCAN+D4, for the relaxed crystal."], "structure": {"cell": {"a": 4.358}, "sites": [["Al", "4a", 0, 0, 0], ["N", "4c", 0.25, 0.25, 0.25]], "relaxed_in": "r²SCAN+D4", "starting_structure": "a calculated one from the Materials Cloud three-dimensional crystals database, as copied in the data set Massive Atomic Diversity"}, "values": {"lowest_optical_vibration_at_Γ_in_cm⁻¹": 671, "highest_vibration_at_Γ_without_the_longitudinal_shift_in_cm⁻¹": 671}, "notes_on_the_results": {"notes": ["Optical vibrations at Γ in cm⁻¹: 671 (×3). Its kinetic energy is 66% N and 34% Al. In a polar crystal these are the transverse frequencies.", "Each element's frequency in cm⁻¹, if one of its atoms moved in every primitive cell, all in step, with the other atoms held, as a root mean square over sites and directions: Al 392 and N 544. That leaves out the forces between an atom and its own copies, the nearest 3.1 Å away, so an atom that moved alone could be far faster. The root mean square of all the frequencies at Γ, with the three acoustic ones as zero, is 474 cm⁻¹."]}, "run_times": {"this_calculation": ["Our DFT code, r²SCAN+D4 finite-difference Γ-point phonons with their ground state (2 atoms, 432 k-points): 9 s on 4 vCPUs (Intel Xeon)."]}}